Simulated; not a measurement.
{"formula": "Fe5Al4", "space_group": "I4/mmm", "property": "optical response and colour of a metal", "method": {"name": "r²SCAN", "program": "dft", "known_error": "In our tests on 21 metals, its reflectance near 633 nm missed the measured one by 4 percentage points in the median, but by 19 to 28 in copper, TiN and AuAl₂, and in an earlier test by 38 in VN."}, "notes": ["The spectrum is that of independent particles, without local fields or spin–orbit coupling. The free electrons' damping isn't calculated, but taken as 0.1 eV. The transitions between bands are smeared by 0.1 eV, and their lifetimes, which would smooth peaks and dips, are left out.", "A reflectance is a flat surface's at normal incidence, and the colour is that of its mirror reflection in daylight. They and ε are means over polarisations. The film is free-standing and has that mean ε, and the sunlight is AM1.5G. The sphere is far smaller than the wavelength, and a value for a range is a mean over photon energy. The dip is the lowest clear local minimum from 390 to 750 nm, and its place is only rough.", "These are the figures of the magnetic order that is given, and can change much with that order. The plasma energy and colour can be far off if the moments are false.", "The lowest plasmon is taken as the first energy at which ε₁ rises through zero with an ε₂ under 2, or under 5 if that zero is sharp. The strongest peak of energy loss can lie far higher. Over 8 eV ε₁ often grazes zero, so the plasmon can be many eV wide, and another zero could have counted. Its energy hasn't been tested against measurement.", "The remaining notes are on the crystal's structure and ground state.", "r²SCAN puts the magnetic metals Cr, Fe and Co too low in energy beside many of their compounds, so one that has been made can seem unstable, most of all where that element is among its competing phases.", "r²SCAN can give a metal moments that are too large, or that the real one lacks, and can choose the wrong order."], "values": {"unscreened_plasma_energy_of_free_electrons_eV": 5.02, "least_unscreened_plasma_energy_over_polarisations_eV": 4.76, "polarisation_of_plasmon_and_onset": "along c", "lowest_plasmon_eV": 18.78, "interband_onset_eV": null, "reflectance_percent": {"450 nm": 51, "550 nm": 49, "633 nm": 53, "650 nm": 55}, "permittivity_at_633_nm": {"ε1": -2.1, "ε2": 16}, "dip_in_reflectance": {"wavelength_nm": 560, "reflectance_percent": 49}, "interband_ε2": {"0.5 eV": 68, "0.75 eV": 61, "1 eV": 31, "1.25 eV": 28, "1.5 eV": 19, "2 eV": 15, "3 eV": 16, "5 eV": 8.4}, "plasmonic_quality_−ε1/ε2_at_633_nm": 0.13, "colour_CIELAB": {"L*": 76, "a*": 1, "b*": -1, "C*": 2}, "sunlight_absorbed_by_an_opaque_piece_percent": 39, "daylight_through_a_10_nm_film_percent": 26, "width_of_hyperbolic_range_eV": 0.0, "absorption_of_a_small_sphere_in_water_um2_per_um3": {"400 to 700 nm": 15, "700 to 1350 nm": 5.7}, "mean_interband_ε2_from_800_to_2500_nm": 40}, "structure": {"cell": {"a": 8.308, "c": 3.371}, "sites": [["Fe", "2a", 0, 0, 0], ["Fe", "8h", 0.3307, 0.3307, 0], ["Al", "8i", 0.3163, 0, 0]], "relaxed_in": "r²SCAN", "starting_structure": "a calculated one from the Alexandria database"}, "ground_state": {"method": "r²SCAN", "program": "dft", "energy_above_hull_meV_per_atom": 71, "magnetic_order": "ferromagnetic"}, "notes_on_the_results": {"notes": ["The free electrons' plasma energy is 5.02 eV (4.8 across c and 5.5 along c). The plasmon is given for light polarised along c, where the crystal conducts best. That polarisation's ε₁ first rises through zero at 1.64 eV, but with an ε₂ of 18 that is too damped to count as a plasmon. The lowest zero that is sharp, or has little loss, is the plasmon at 18.78 eV.", "For light polarised along c, the ε₂ of the transitions between bands is already over 1 at 0.3 eV, the lowest energy that is looked at, so no onset is given. A clear window, in which it stays under 1 just above the plasmon, is looked for only where the plasmon lies under 5 eV.", "At 633 nm, by axis, ε is −3.7 + 15i across c and 1.0 + 17i along c. Depending on the polarisation, it reflects 55% across c and 50% along c, a contrast of 5 points.", "The absorption of a small sphere of it in water has no strong, clear peak between 0.5 and 5 eV, but rises to 60 μm² per μm³ by 5 eV. The sphere's plasmon needs ε₁ near −3.5 and a small ε₂.", "From 1.64 eV to 2.16 eV, ε₁ is negative for one polarisation and positive for another, and that is the widest of several such stretches. But to count as hyperbolic it has to be larger in size than ε₂ in both, and no such range is 0.05 eV wide. Within that stretch it comes nearest at 2.03 eV, where ε is −2.3 + 15i across c and 2.3 + 17i along c."]}, "run_times": {"this_property": ["r²SCAN single point with independent-particle optics (9 atoms, 1,029 k-points, 63 empty bands, spin-polarised): 9.8 min on 16 vCPUs (AMD EPYC)."]}}